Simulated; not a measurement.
{"formula": "Fe2Ni2Ir5", "space_group": "C2/m", "property": "magnetic ground state among collinear orders", "method": {"name": "r²SCAN", "program": "dft", "known_error": "On metals of V to Ni other than oxides and halides in our tests, it told rightly whether a magnet has a net moment or is an antiferromagnet in 82 of 96, made strong magnets' net moments 14% too large on average, and gave moments to 13 of 22 that have no magnetic order. Its competing phases and elements may have used any of our builds. Put on one zero, their energies agreed within 0.13 meV per atom in nine of ten, but about one magnetic run in fifty ended in another state."}, "notes": ["The moments are spins alone, and a site's is that within a sphere whose radius is about 0.4 of its atom's shortest bond.", "A label such as Ir1 counts that element's sites, in the structure's order.", "The values with spin–orbit coupling rest on a further run, with no atom moved and the spins started along c. All the others leave it out.", "r²SCAN puts the magnetic metals Cr, Fe and Co too low in energy beside many of their compounds, so one that has been made can seem unstable, most of all where that element is among its competing phases.", "Plain r²SCAN's moments in the antiferromagnetic metals that we tested were about right where the measured ones are large, but 1 to 2 μB too high where those are about 2 μB or less. Plain r²SCAN also gives moments, small or large, to many metals that have no magnetic order."], "caution": "Some of these results are doubtful; see the notes after them.", "structure": {"cell": {"a": 11.133, "b": 3.787, "c": 5.916, "beta": 108.34}, "sites": [["Fe", "4i", 0.1118, 0, 0.6644], ["Ni", "4i", 0.4457, 0, 0.6668], ["Ir", "2a", 0, 0, 0], ["Ir", "4i", 0.2242, 0, 0.3358], ["Ir", "4i", 0.3363, 0, 0.0055]], "relaxed_in": "r²SCAN", "starting_structure": "a calculated one from the Alexandria database"}, "values": {"magnetic_order": "antiferromagnetic", "kind_of_order_is_decided_in_this_method": true, "net_moment_μB_per_formula_unit": 0.0, "site_moments_μB": {"Fe": [3.16, -3.16], "Ni": [0.76, -0.76], "Ir1": [0.48, -0.48], "Ir3": [0.14, -0.14]}, "with_spin_orbit": {"sizes_of_spin_moments_μB": {"Fe": 3.15, "Ni": 0.73, "Ir": {"from": 0.01, "to": 0.44}}}, "without_it_on_the_same_k_points": {"sizes_of_spin_moments_μB": {"Fe": 3.16, "Ni": 0.76, "Ir": {"from": 0.0, "to": 0.48}}}, "list_of_orders": [{"order": "the ground state's order (spins opposed in none of the Fe–Fe pairs at 2.58 Å, none at 3.78 Å, half at 4.58 Å, all at 4.64 Å and none at 5.29 Å)", "energy_meV_per_magnetic_atom": -16.4}, {"order": "parallel spins", "energy_meV_per_magnetic_atom": 0}, {"order": "spins opposed in none of the Fe–Fe pairs at 2.58 Å, none at 3.78 Å, half at 4.58 Å, none at 4.64 Å and all at 5.29 Å", "energy_meV_per_magnetic_atom": 3.5}, {"order": "spins opposed in none of the Fe–Fe pairs at 2.58 Å, none at 3.78 Å, none at 4.58 Å, all at 4.64 Å and all at 5.29 Å", "energy_meV_per_magnetic_atom": 3.9}, {"order": "spins opposed in all of the Fe–Fe pairs at 2.58 Å, none at 3.78 Å, all at 4.58 Å, all at 4.64 Å and all at 5.29 Å", "energy_meV_per_magnetic_atom": 42}]}, "ground_state": {"method": "r²SCAN", "program": "dft", "energy_above_hull_meV_per_atom": 82}, "notes_on_the_results": {"notes": ["By their coarse meshes of k-points, the list's energies can be several meV off.", "Spins are parallel out to 2.65 Å, and opposed in all of the Fe–Ni pairs at 3.71 Å and in none of the Ni–Ni pairs at 3.74 Å.", "This is the lowest state found from 14 collinear starts. The list's distances and energies, per Fe or Ni atom, are from rougher runs with fewer k-points, on the structure relaxed from parallel spins. With the two compared states relaxed and with the full k-points, this state lies 21 meV per Fe or Ni atom below parallel spins. The list leaves out further states, from +47 up."]}}